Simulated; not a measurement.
{"material": "amorphous Sb₁₃Te₄₉S₃₈", "nominal_atomic_percent": {"S": 38.0, "Sb": 13.0, "Te": 49.0}, "how_its_cells_were_made": "A learned potential (a NEP) cooled 6 melts of about 100 atoms (starting temperature 1200 K) at 0.7 K/ps, under 0.3 GPa, and another, PET-MAD, annealed them. VASP, in r²SCAN+rVV10 without spin, then relaxed each glass's atoms and volume at 0 K. The melts were cooled under a load, which was chosen to bring six trial glasses near their measured densities. So fast a quench leaves more disorder than a real glass has, and the composition may really crystallise or unmix.", "cell": "Number 4 of 6. One cell's values scatter about the glass's.", "atoms_in_the_cell": {"S": 39, "Sb": 14, "Te": 50}, "structure": {"method": "A learned potential's quench, last relaxed in r²SCAN+rVV10 by our DFT code.", "cubic_cell_side_angstrom": 14.807, "positions_angstrom": {"S": [[13.43, 6.64, 9.52], [13.68, 9.46, 7.95], [0.08, 13.2, 11.77], [8.89, 14.78, 10.51], [10.4, 0.92, 14.38], [8.5, 8.51, 4.19], [10.8, 10.61, 9.67], [4.6, 9.38, 8.3], [8.44, 5.71, 8.38], [7.94, 13.93, 4.24], [13.08, 10.66, 4.6], [9.47, 12.37, 7.24], [2.97, 13.75, 9.39], [12.98, 3.06, 8.35], [5.65, 6.98, 2.41], [1.22, 10.11, 2.94], [1.56, 10.69, 9.57], [13.95, 10.3, 14.03], [0.29, 14.66, 5.96], [11.38, 12.96, 12.47], [5.14, 2.79, 13.64], [1.03, 4.99, 7.6], [5.72, 10.76, 3.21], [0.58, 7.76, 5.67], [10.37, 0.99, 7.06], [1.97, 1.45, 11.8], [7.95, 9.42, 8.04], [2.76, 2.14, 8.34], [13.13, 1.51, 11.49], [11.02, 9.48, 1.82], [8.18, 11.47, 11.93], [5.7, 6.85, 6.27], [7.35, 3.32, 5.68], [8.78, 6.82, 0.49], [5.86, 8.25, 13.85], [9.39, 6.26, 6.67], [11.64, 4.16, 7.31], [12.4, 13.78, 9.04], [12.5, 12.85, 1.09]], "Sb": [[11.52, 13.71, 6.72], [0.61, 10.23, 5.34], [6.4, 7.52, 8.57], [3.93, 1.0, 10.3], [9.03, 11.84, 4.92], [11.08, 1.05, 9.53], [0.71, 7.49, 8.23], [7.24, 9.0, 2.18], [11.49, 11.05, 14.63], [12.54, 14.61, 13.99], [2.39, 12.28, 11.33], [0.17, 0.41, 10.33], [7.59, 6.19, 4.9], [9.03, 13.79, 12.86]], "Te": [[9.16, 14.42, 2.17], [5.37, 14.02, 12.84], [2.96, 11.94, 0.3], [10.3, 8.83, 8.08], [3.33, 7.11, 11.31], [13.97, 10.91, 9.8], [4.71, 0.07, 5.88], [12.68, 8.67, 3.26], [3.49, 2.76, 3.54], [1.85, 6.5, 1.71], [7.41, 2.94, 8.22], [8.6, 12.1, 0.75], [4.91, 3.23, 5.88], [12.06, 6.34, 14.29], [6.76, 1.65, 0.31], [4.39, 14.31, 0.87], [2.68, 4.38, 11.81], [2.01, 5.02, 4.06], [8.2, 8.52, 13.67], [13.86, 8.8, 12.16], [12.36, 0.8, 3.34], [6.69, 12.46, 10.3], [3.2, 8.76, 2.65], [4.91, 10.24, 10.56], [7.33, 3.68, 2.07], [3.63, 4.41, 0.1], [10.92, 9.39, 11.76], [13.62, 4.38, 10.48], [6.56, 5.36, 11.72], [1.87, 8.67, 13.01], [6.48, 10.46, 5.51], [7.8, 2.86, 11.36], [6.29, 5.8, 0.34], [5.34, 11.33, 13.75], [3.01, 4.47, 8.89], [4.62, 12.18, 6.69], [1.88, 1.45, 0.74], [14.1, 2.98, 0.57], [14.35, 1.93, 4.92], [10.44, 3.87, 11.18], [10.78, 3.83, 13.99], [13.33, 4.75, 3.45], [10.18, 2.28, 4.19], [10.67, 4.5, 2.55], [12.95, 5.8, 6.06], [8.72, 7.14, 11.25], [14.51, 5.15, 13.65], [0.58, 14.07, 1.95], [1.83, 13.65, 4.36], [6.59, 0.22, 7.97]]}}, "density": {"method": "The volume that VASP's r²SCAN+rVV10 gave after the learned potential's quench.", "known_error": "It was about 4% under the measured density in 32 chalcogenide glasses and films.", "g_per_cm3": 4.77}, "thermal_conductivity": {"method": "Calculated by the harmonic theory of Allen and Feldman, in r²SCAN+rVV10 without spin, by our plane-wave PAW DFT code. That relaxed the cell's atoms again at its volume, to 0.003 eV/Å, and found its force constants by perturbation theory, at 300 eV and Γ. They were interpolated to 4×4×4 wavevectors. The long-ranged forces of the Born charges are left out in this cell, where the filled and empty levels at that k-point, which may be a defect's, lie within 0.5 eV, and the levels there are smeared by 0.05 eV. A mode's diffusivity sums its couplings to the others by the heat flux, and we gave that sum's delta function a Gaussian's standard deviation of 0.35 meV, which is four spacings of the lower half of the modes. The modes have Bose–Einstein statistics, and the structure is frozen at every temperature. Anharmonicity, the long free paths of sound waves, any electrons' heat and a film's interfaces are left out.", "known_error": "It usually reads low, and it failed its check on changes. For about 35 chalcogenide glasses and films at room temperature, it gave a median of about 0.75 of the measured value, and 0.6 to 1.15 for eight in ten. Most bulk selenides read about 0.7, as did Ge₂Sb₂Te₅, the best-measured film, while one laboratory's films and two Te-rich glasses mostly read high. It followed the changes among bulk Ge–Ga–Se glasses, but among like tellurides it did worse than assuming none. Other temperatures are unchecked, and many such glasses soften or crystallise below 600 K.", "cautions": ["Some of these results are doubtful; see the notes after them."], "at_300_k_w_per_m_k": 0.15, "along_x_y_and_z_at_300_k_w_per_m_k": [0.141, 0.17, 0.141], "by_temperature_w_per_m_k": {"100 K": 0.137, "150 K": 0.145, "200 K": 0.148, "250 K": 0.149, "300 K": 0.15, "400 K": 0.151, "500 K": 0.152, "600 K": 0.152}, "notes_on_the_results": {"cautions": ["In this cell, some interpolated modes away from Γ are imaginary, and are left out."]}}, "run_times": ["r²SCAN+rVV10 relaxation, perturbation theory and Allen–Feldman sums in our DFT code (103 atoms): 1,039 s on 16 vCPUs (AMD EPYC)."]}